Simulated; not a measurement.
{"formula": "PtAs2", "space_group": "Pa-3", "property": "relaxed structure and formation energy", "method": {"name": "r²SCAN", "program": "dft", "known_error": "On compounds other than oxides and halides in our tests, it missed measured formation enthalpies by 0.06 eV per atom and volumes by 1.6% on average. Its competing phases and elements may have used any of our builds. Put on one zero, their energies agreed within 0.13 meV per atom in nine of ten, but about one magnetic run in fifty ended in another state."}, "notes": ["A learned potential took the relaxation's first steps, and DFT finished it. No distortion of lower symmetry was looked for, except any that an order of spins or orbitals brings, so the crystal may be unstable against one.", "The values with spin–orbit coupling rest on a further run, with no atom moved. All the others leave it out.", "The hull is built from a list of measured and predicted phases of these elements, in the same method. Most of those were relaxed by a learned potential and then loosely by DFT, which in a few left the potential's cell as it was.", "In our tests the cohesive energies of 22 transition metals missed by 0.4 eV per atom on average, and a compound carries its elements' errors in proportion.", "The formation energy is relative to fcc Pt and black As (not its usual form)."], "caution": "Some of these results are doubtful; see the notes after them.", "structure": {"cell": {"a": 6.009}, "sites": [["Pt", "4a", 0, 0, 0], ["As", "8c", 0.384, 0.384, 0.384]], "relaxed_in": "r²SCAN", "before_relaxation": {"source": "a measured one from the Crystallography Open Database", "space_group": "Pa-3", "cell": {"a": 5.967}, "sites": [["Pt", "4a", 0, 0, 0], ["As", "8c", 0.383, 0.383, 0.383]]}}, "values": {"formation_energy_eV_per_atom": -0.592, "energy_above_hull_meV_per_atom": 0, "cohesive_energy_eV_per_atom": 4.4, "band_gap_eV": 0.36, "gap_is_direct": false, "least_direct_gap_eV": 1.12, "density_g_per_cm3": 10.56, "volume_Å3_per_atom": 18.08, "magnetic_order": "none", "formation_energy_with_spin_orbit_eV_per_atom": -0.587, "band_gap_with_spin_orbit_eV": 0.38, "least_direct_gap_with_spin_orbit_eV": 1.05, "dimensions_of_bonding": 3, "is_polar": false, "nearest_neighbours_Å": {"As–As": 2.42, "Pt–As": 2.51}, "neighbours": {"Pt": "6 As at 2.51 Å [PtAs₆ octahedron, angles 86 to 94°]", "As": "1 As at 2.42 Å and 3 Pt at 2.51 Å"}, "lowest_mixture_of_other_formulas": [{"formula": "PtAs", "space_group": "P-3m1", "share_of_atoms": 0.667, "formation_energy_eV_per_atom": -0.396, "structure_is_from": "Alexandria"}, {"formula": "As", "share_of_atoms": 0.333}], "energy_above_that_mixture_meV_per_atom": -328}, "measured": ["Measured at an unlisted temperature: a = 5.967 Å (Stassen and Heyding, Canadian Journal of Chemistry, 1968; COD 9012408). The relaxed volume is 2.1% larger. In the measured cell, the relaxed fractional coordinates put every atom within 0.01 Å of its measured place.", "The measured enthalpy of formation is −0.607 ± 0.051 eV per atom, at 298 K, from decomposition pressures by torsion effusion, taken here to be of the form with space group Pa-3 (Murray and Heyding, Canadian Journal of Chemistry, 1967).", "The measured bulk modulus is 224 GPa, by x-ray diffraction under pressure, on a powder (Wang et al., arXiv:2406.17050, 2024).", "The measured slope of the bulk modulus with pressure is 3.62, by x-ray diffraction under pressure, on a powder (Wang et al., arXiv:2406.17050, 2024).", "The measured hardness is 10.8 GPa, a mean Vickers hardness, under 0.98 N, by microindentation, on grains of the natural mineral (Young, thesis, 1961).", "A measured enthalpy of formation is usually for about 298 K, and from the elements in their standard states. It includes zero-point motion and the heat that the compound and its elements take up from 0 K, which a calculated formation energy leaves out.", "Measured: band gap 0.55 eV.", "Measured: band gap 0.8 eV (polycrystal, thermal gap, approximate, sintered sample, from 700-1000 K data, resistivity vs temperature).", "Measured: band gap 0.5 eV (ceramic, thermal gap, approximate, resistivity vs temperature).", "Measured: density 10.778 g/cm³ (pyrite, 298 K, X-ray diffraction).", "Measured: density 10.79 g/cm³ (300 K).", "Measured: density 10.58 g/cm³ (sperrylite, natural crystal).", "Measured: formation enthalpy -175.7 kJ/mol (powder, 298 K, torsion effusion decomposition pressures).", "Measured: formation enthalpy -175.7 kJ/mol, or -0.6071 eV/atom (powder, 298 K, torsion effusion decomposition pressures).", "Measured: volume 17.70 Å³/atom (diffraction)."], "notes_on_the_results": {"notes": ["With a gap as narrow as this crystal's, r²SCAN can put the wrong valley lowest, as it does in Ge.", "Through its 6 As, Pt shares corners with 12 Pt (Pt–As–Pt 116°).", "Another structure of this formula, one built by analogy with a form of NiAs₂, in space group Pbca, lies 22 meV per atom above the crystal.", "The relaxed crystal is itself among the listed phases, one from the Materials Project, and the Materials Project or the COD lists a sample in its space group.", "No moments survive from a start with parallel spins.", "The band gap is indirect, from a point near k = (0.37, 0.37, 0) to R. The least direct gap lies at R. Here k is in the reciprocal axes of the conventional cell.", "In r²SCAN, a gap as narrow as this crystal's is often half the real one, or less."]}, "run_times": {"relaxation_and_ground_state": ["r²SCAN single point, 4 runs (12 atoms): from 6 s (54 k-points) to 10 s (250 k-points) on 4 vCPUs (AMD EPYC), summing to 33 s.", "r²SCAN relaxation (12 atoms, 5×5×5 k-mesh, 5 steps): 10 s on 4 vCPUs (AMD EPYC).", "r²SCAN single point with band energies, 3 runs (12 atoms, 5×5×5 k-mesh): from 9 s (bands at 21 k-points) to 14 s (bands at 53 k-points) on 4 vCPUs (AMD EPYC), summing to 37 s.", "r²SCAN+SOC single point with band energies, 2 runs (12 atoms, 54 k-points, bands at 10 k-points): 8 to 10 s each on 16 vCPUs (AMD EPYC).", "Together these used 10 vCPU-minutes."]}}